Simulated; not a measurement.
{"formula": "MnPd3", "space_group": "I4/mmm", "property": "optical response and colour of a metal", "method": {"name": "r²SCAN", "program": "dft", "known_error": "In our tests on 21 metals, its reflectance near 633 nm missed the measured one by 4 percentage points in the median, but by 19 to 28 in copper, TiN and AuAl₂, and in an earlier test by 38 in VN."}, "notes": ["The spectrum is that of independent particles, without local fields or spin–orbit coupling. The free electrons' damping isn't calculated, but taken as 0.1 eV. The transitions between bands are smeared by 0.1 eV, and their lifetimes, which would smooth peaks and dips, are left out.", "A reflectance is a flat surface's at normal incidence, and the colour is that of its mirror reflection in daylight. They and ε are means over polarisations. The film is free-standing and has that mean ε, and the sunlight is AM1.5G. The sphere is far smaller than the wavelength, and a value for a range is a mean over photon energy.", "These are the figures of the magnetic order that is given, and can change much with that order. The plasma energy and colour can be far off if the moments are false.", "The lowest plasmon is taken as the first energy at which ε₁ rises through zero with an ε₂ under 2, or under 5 if that zero is sharp. The strongest peak of energy loss can lie far higher. Over 8 eV ε₁ often grazes zero, so the plasmon can be many eV wide, and another zero could have counted. Its energy hasn't been tested against measurement.", "The remaining notes are on the crystal's structure and ground state.", "r²SCAN can give a metal moments that are too large, or that the real one lacks, and can choose the wrong order."], "structure": {"cell": {"a": 3.897, "c": 15.656}, "sites": [["Mn", "4e", 0, 0, 0.1243], ["Pd", "4c", 0, 0.5, 0], ["Pd", "4d", 0, 0.5, 0.25], ["Pd", "4e", 0, 0, 0.3749]], "relaxed_in": "r²SCAN", "starting_structure": "a measured one from the Crystallography Open Database"}, "values": {"unscreened_plasma_energy_of_free_electrons_eV": 3.94, "least_unscreened_plasma_energy_over_polarisations_eV": 2.69, "polarisation_of_plasmon_and_onset": "across c", "lowest_plasmon_eV": 8.25, "interband_onset_eV": null, "reflectance_percent": {"450 nm": 57, "550 nm": 58, "633 nm": 59, "650 nm": 60}, "permittivity_at_633_nm": {"ε1": -5.2, "ε2": 19}, "interband_ε2": {"0.5 eV": 71, "0.75 eV": 62, "1 eV": 50, "1.25 eV": 41, "1.5 eV": 27, "2 eV": 19, "3 eV": 15, "5 eV": 5.2}, "plasmonic_quality_−ε1/ε2_at_633_nm": 0.27, "colour_CIELAB": {"L*": 81, "a*": -2, "b*": 1, "C*": 2}, "sunlight_absorbed_by_an_opaque_piece_percent": 35, "daylight_through_a_10_nm_film_percent": 21, "width_of_hyperbolic_range_eV": 0.0, "absorption_of_a_small_sphere_in_water_um2_per_um3": {"400 to 700 nm": 15, "700 to 1350 nm": 4.2}, "mean_interband_ε2_from_800_to_2500_nm": 49}, "ground_state": {"method": "r²SCAN", "program": "dft", "energy_above_hull_meV_per_atom": 0, "magnetic_order": "antiferromagnetic"}, "notes_on_the_results": {"notes": ["The free electrons' plasma energy is 3.94 eV (4.4 across c and 2.7 along c). The plasmon is given for light polarised across c, where the crystal conducts best. With the transitions between bands, the lowest plasmon lies at 8.25 eV, where that polarisation's ε₁ rises through zero and ε₂, with the free electrons' part, is 1.7.", "For light polarised across c, the ε₂ of the transitions between bands is already over 1 at 0.3 eV, the lowest energy that is looked at, so no onset is given. A clear window, in which it stays under 1 just above the plasmon, is looked for only where the plasmon lies under 5 eV.", "The absorption of a small sphere of it in water has no strong, clear peak between 0.5 and 5 eV, but rises to 102 μm² per μm³ by 5 eV. The sphere's plasmon needs ε₁ near −3.5 and a small ε₂.", "From 0.82 eV to 1.09 eV, ε₁ is negative for one polarisation and positive for another. But to count as hyperbolic it has to be larger in size than ε₂ in both, and no such range is 0.05 eV wide. Within that stretch it comes nearest at 0.96 eV, where ε is −25 + 50i across c and 9.4 + 59i along c."]}, "run_times": {"this_property": ["r²SCAN single point with independent-particle optics (16 atoms, 392 k-points, 153 empty bands, spin-polarised): 50 min on 16 vCPUs (Intel Xeon)."]}}